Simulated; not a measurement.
{"formula": "BaPdSb", "space_group": "I4_1md", "property": "Bader charges", "method": {"name": "r²SCAN+rVV10, with Bader's analysis of the density", "program": "our DFT code", "known_error": "In our tests on over 100 crystals, our DFT code's and VASP's mean charges of an element differed by 0.01 e in the median, and by about 0.3 e at most, in perchlorates, where our DFT code's match a calculation with all the electrons."}, "notes": ["A Bader charge is not an oxidation state: in a salt it's usually smaller, and in an alloy it also counts how the atoms share the space.", "Our own script averages the atoms' charges, and gives any maximum of the density on a bond between two like atoms of a non-metal or metalloid to those atoms.", "Electrons between the atoms, as in an electride, count as an atom's unless the density has a maximum there.", "The values leave out spin–orbit coupling."], "values": {"mean_charges_e": {"Ba": 1.3, "Pd": -0.71, "Sb": -0.59}, "mean_basin_volumes_Å3": {"Ba": 27.3, "Pd": 27.1, "Sb": 33.1}}, "structure": {"cell": {"a": 4.684, "c": 15.947}, "sites": [["Ba", "4a", 0, 0, 0], ["Pd", "4a", 0, 0, 0.4143], ["Sb", "4a", 0, 0, 0.5817]], "relaxed_in": "r²SCAN+rVV10", "starting_structure": "a calculated one from the Alexandria database"}, "ground_state": {"method": "r²SCAN+rVV10", "program": "our DFT code", "energy_above_hull_meV_per_atom": 0, "magnetic_order": "none"}, "run_times": {"this_property": ["Our DFT code, r²SCAN+rVV10 single point with Bader charges (6 atoms, 512 k-points): 46 s on 4 vCPUs (Intel Xeon)."]}}